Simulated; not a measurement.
{"formula": "NdCuO2", "space_group": "R-3m", "property": "lattice thermal conductivity", "of": {"temperature_K": 300}, "method": {"name": "the phonons' Boltzmann equation with three-phonon, four-phonon and isotope scattering, and wave-like tunnelling between branches, on forces from r²SCAN", "program": "Our DFT code, phono3py 4.13 and FourPhonon 1.3, with our own scripts for the force constants", "known_error": "In our test of r²SCAN near 300 K on 44 crystals that are bonded in three dimensions, it lay typically 13% above single crystals' measured values and 50% above polycrystals', and one in ten was off by a factor of 2."}, "notes": ["The conductivity is a mean over directions, for the perfect lattice as it is at 0 K, whether or not that survives to this temperature.", "The force constants were fitted to the forces in 108 randomly displaced supercells, with Born charges found by perturbation theory in our DFT code with r²SCAN.", "The strongest bonds set the cubic forces' share, which says little of a loosely held atom.", "The carriers' medians are weighted by the heat that each mode carries, and that of the free path needn't be the product of the other two. These medians follow whichever modes still carry the heat, so more scattering can raise them.", "Branches are counted from the lowest at each wavevector.", "The phonons' mesh has 3,249 wavevectors, and a listed mode's share of the heat is that of all its equivalent wavevectors together. The modes nearest Γ also stand for the longer waves that the mesh misses, so their shares, and those of the lowest frequencies, depend on the mesh. The four-phonon rates are sampled at random, so the lifetime and share of a mode that is scattered mostly that way can be far off.", "Tunnelling between branches is in the conductivity, and is left out of the shares of the heat and of the medians.", "The 4f levels of Nd, which scatter phonons and hold heat in a real crystal, are left out.", "Wavevectors q are in the reciprocal axes of the conventional cell.", "Our tests of these vibrations against measurement had no crystal with a partly filled 4f shell in the core.", "The remaining notes are on the crystal's structure and ground state.", "Nd is calculated as trivalent, with its 4f electrons held in the core, so their moment and levels are left out. Its PAW file is pslibrary's, regenerated with an added f projector that was set by agreement with VASP.", "r²SCAN binds monovalent Cu in oxides too weakly against divalent Cu and the metal, by about 0.1 eV for each Cu atom in our test against measurement. So it makes Cu₂O unstable against CuO and Cu, though the real one is stable.", "r²SCAN puts Cu's and Ag's filled d levels too high, so such a compound's gap is typically 0.8 to 1.5 eV too narrow, and can close."], "caution": "Some of these results are doubtful; see the notes after them.", "values": {"conductivity_W_per_m_K": 6.5, "conductivity_by_axis_W_per_m_K": {"a": 6.7, "b": 6.7, "c": 6.3}, "isotopically_pure_conductivity_W_per_m_K": 6.6, "conductivity_in_100_nm_grains_W_per_m_K": 4.4, "conductivity_by_axis_within_one_100_nm_grain_W_per_m_K": {"a": 4.3, "b": 4.3, "c": 4.5}, "frequency_below_which_heat_is_carried_in_100_nm_grains_cm-1": {"50%": 66, "90%": 175}, "percent_of_heat_by_the_lowest_three_branches_in_100_nm_grains": 67, "lattice_thermal_diffusivity_mm2_per_s": 3.3, "isochoric_heat_capacity_MJ_per_m3_K": 2.0, "heat_carriers": {"median_free_path_nm": 30, "median_speed_km_per_s": 2.7, "median_lifetime_ps": 9.2, "percent_of_heat_capacity_that_carries_half_the_heat": 1.7}, "frequency_below_which_heat_is_carried_cm-1": {"50%": 48, "90%": 156}, "percent_of_heat_by_frequency_cm-1": {"0 to 25": 16, "25 to 50": 36, "50 to 75": 15, "75 to 100": 9, "100 to 125": 6, "125 to 150": 7, "150 to 175": 5, "175 to 200": 1, "200 to 225": 1, "over 225": 4}, "percent_of_heat_by_branch": {"1": 33, "2": 39, "3": 5, "4": 6, "5": 12, "6": 2, "7 to 12": 4}, "modes_that_carry_the_most_heat": [{"branch": 2, "at": "q = (1/19, 0, 0)", "equivalent_wavevectors": 6, "frequency_cm-1": 16, "speed_km_per_s": 2.9, "lifetime_ps": 280, "percent_of_heat": 6.7}, {"branch": 2, "at": "q = (0, 1/19, 1/3)", "equivalent_wavevectors": 6, "frequency_cm-1": 26, "speed_km_per_s": 3.4, "lifetime_ps": 140, "percent_of_heat": 4.6}, {"branch": 1, "at": "q = (1/19, 0, 1/3)", "equivalent_wavevectors": 6, "frequency_cm-1": 20, "speed_km_per_s": 2.7, "lifetime_ps": 170, "percent_of_heat": 3.8}, {"branch": 2, "at": "q = (0, 2/19, 1/3)", "equivalent_wavevectors": 6, "frequency_cm-1": 34, "speed_km_per_s": 3.8, "lifetime_ps": 76, "percent_of_heat": 2.4}, {"branch": 2, "at": "q = (1/19, 1/19, 1/3)", "equivalent_wavevectors": 12, "frequency_cm-1": 33, "speed_km_per_s": 3.4, "lifetime_ps": 40, "percent_of_heat": 2.2}, {"branch": 2, "at": "q = (1/19, 1/19, 0)", "equivalent_wavevectors": 6, "frequency_cm-1": 28, "speed_km_per_s": 2.9, "lifetime_ps": 74, "percent_of_heat": 1.5}, {"branch": 2, "at": "q = (0, 1/19, 2/3)", "equivalent_wavevectors": 6, "frequency_cm-1": 33, "speed_km_per_s": 4.0, "lifetime_ps": 39, "percent_of_heat": 1.4}, {"branch": 2, "at": "q = (1/19, 0, 1/3)", "equivalent_wavevectors": 6, "frequency_cm-1": 25, "speed_km_per_s": 3.5, "lifetime_ps": 36, "percent_of_heat": 1.3}], "heat_capacity_weighted_anharmonic_linewidth_percent_of_frequency": 3.6, "cubic_forces_at_classical_thermal_displacements_percent_of_harmonic": 20, "four_phonon_percent_of_heat_carrying_phonons_scattering": 28, "tunnelling_percent_of_conductivity": 2}, "structure": {"cell": {"a": 3.746, "c": 17.009}, "sites": [["Nd", "3a", 0, 0, 0], ["Cu", "3b", 0, 0, 0.5], ["O", "6c", 0, 0, 0.3943]], "relaxed_in": "r²SCAN", "starting_structure": "a measured one from the Crystallography Open Database"}, "ground_state": {"method": "r²SCAN", "program": "our DFT code", "energy_above_hull_meV_per_atom": 38, "magnetic_order_without_4f_moments": "none"}, "notes_on_the_results": {"notes": ["The conductivity would be 73% higher without four-phonon scattering, and 3% lower in the relaxation-time approximation. The rise without four-phonon scattering is more than those collisions' share suggests, partly since it rests on modes with little other scattering, which are sampled coarsely.", "Our own correction for the longest sound waves, which phono3py's mesh samples poorly, gives 8% of the conductivity.", "The grains' walls are taken to scatter every phonon. The conductivity in grains includes 0.14 W/(m K) of tunnelling, which was calculated again with the walls' scattering added to the modes' widths. The values by axis within one grain include tunnelling.", "By the fitted force constants, the lowest optical mode at Γ is 114 cm⁻¹, moving the atoms mostly perpendicular to c, with 70% of its kinetic energy on Cu and 30% on Nd; and the lowest mode of the waves that double the cell, at q = (0, 1/2, 1), is 8 cm⁻¹, with 68% of its kinetic energy on Nd and 24% on Cu. Under 40 cm⁻¹ the fit can be off by tens of cm⁻¹, and can hide a weak instability. A mode can be low because its atoms are heavy, so these shares needn't show which atom is held most loosely.", "The fitted force constants give no imaginary phonon.", "Its harmonic spectrum, by frozen waves, leaves it unsettled whether any mode is imaginary. The lowest came out at 1i cm⁻¹ at q = (0, 1/2, 1)."]}, "run_times": {"this_property": ["Drawing of randomly displaced supercells: 1 s on 4 vCPUs (AMD EPYC).", "Our DFT code, r²SCAN single point, 108 runs: from 7 s (32 atoms, 4 k-points) to 26 s (32 atoms, 2×2×2 k-mesh) on 4 vCPUs (AMD EPYC), summing to 26 min.", "Our DFT code, r²SCAN single point, 4 runs (32 atoms, 18 k-points): 13 to 16 s each on 16 vCPUs (AMD EPYC), summing to 59 s.", "Our DFT code, r²SCAN DFPT permittivity and Born charges with their ground state (4 atoms, 196 k-points, 256-point k-mesh for the field's response in a reduced basis, 1,944-point k-mesh for the sum of the electric susceptibility): 2.0 min on 4 vCPUs (AMD EPYC).", "phono3py and FourPhonon, phonon Boltzmann transport with three-phonon scattering and randomly sampled four-phonon processes, after a fit of force constants to given forces (4 atoms, 3,249 three-phonon q-points): 2.2 min on 16 vCPUs (AMD EPYC).", "Together these used 2.7 vCPU-hours."]}}